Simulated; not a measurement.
{"formula": "C20H12ClO2PS", "space_group": "P-1", "property": "refractive index and optical absorption", "method": {"name": "r²SCAN+rVV10 by independent particles, moved to HSE06's gap, without excitons, local fields, phonons or spin–orbit coupling", "program": "dft", "known_error": "In our tests on three crystals of molecules or rare-gas atoms the refractive index was 6 to 9% too high, partly because their relaxed cells are denser than the measured ones."}, "notes": ["Local fields, which are strong in a molecule or a molecular ion, would lower the index most along its bonds, and can halve the birefringence, though they hardly changed a carbonate's.", "The onsets rest on HSE06's gap, which is too narrow in such crystals, and leave out excitons, which lower a real edge and so take back much of that error, or reverse it. In our two tests, that gap lay 0.3 and 0.4 eV above the measured edge of absorption.", "Coordinates of k are in the reciprocal axes of the conventional cell.", "The remaining notes are on the crystal's structure and ground state.", "In a crystal of molecules, the gap in r²SCAN+rVV10 was typically 35 to 45% narrower than by G₀W₀ in our tests."], "values": {"refractive_index_at_long_wavelengths": 1.95, "electronic_permittivity": 3.82, "refractive_index_at_589_nm": 2.05, "refractive_index_at_589_nm_by_polarisation": {"at 10° from a": 1.8, "nearly perpendicular to the ab plane": 1.97, "at 24° from b": 2.34}, "birefringence_at_long_wavelengths": 0.453, "birefringence_at_589_nm": 0.534, "abbe_number": 13, "onset_of_direct_absorption_at_1_per_μm_eV": 3.49, "onset_above_band_gap_eV": 0.04, "onset_of_direct_absorption_at_10_per_μm_eV": 3.74, "direct_absorption_at_589_nm_per_μm": 0, "efficiency_of_an_ideal_solar_cell_0.5_μm_thick_by_direct_absorption_percent": 1.3}, "structure": {"cell": {"a": 8.61, "b": 8.865, "c": 11.279, "alpha": 74.26, "beta": 88.2, "gamma": 75.42}, "sites": [["C", "2i", 0.0051, 0.1897, 0.344], ["C", "2i", 0.0245, 0.6967, 0.5906], ["C", "2i", 0.0738, 0.2838, 0.5127], ["C", "2i", 0.1353, 0.0506, 0.3787], ["C", "2i", 0.1583, 0.2488, 0.0226], ["C", "2i", 0.1711, 0.9269, 0.3166], ["C", "2i", 0.1944, 0.95, 0.0665], ["C", "2i", 0.1919, 0.3892, 0.9522], ["C", "2i", 0.2002, 0.1498, 0.5493], ["C", "2i", 0.2255, 0.0992, 0.9971], ["C", "2i", 0.234, 0.0305, 0.4843], ["C", "2i", 0.2648, 0.8089, 0.0345], ["C", "2i", 0.2917, 0.7878, 0.3624], ["C", "2i", 0.294, 0.3871, 0.8525], ["C", "2i", 0.3294, 0.0971, 0.8957], ["C", "2i", 0.3614, 0.8904, 0.5235], ["C", "2i", 0.3684, 0.8072, 0.9355], ["C", "2i", 0.3604, 0.2433, 0.825], ["C", "2i", 0.3898, 0.7697, 0.4653], ["C", "2i", 0.4, 0.9487, 0.8683], ["H", "2i", 0.048, 0.3729, 0.5649], ["H", "2i", 0.0737, 0.796, 0.7336], ["H", "2i", 0.0814, 0.2518, 0.1003], ["H", "2i", 0.1255, 0.5914, 0.6185], ["H", "2i", 0.1416, 0.502, 0.9753], ["H", "2i", 0.2754, 0.1325, 0.6296], ["H", "2i", 0.3222, 0.4978, 0.7988], ["H", "2i", 0.4241, 0.6924, 0.9168], ["H", "2i", 0.4361, 0.8773, 0.6029], ["H", "2i", 0.4399, 0.2395, 0.749], ["H", "2i", 0.4831, 0.9481, 0.7938], ["H", "2i", 0.485, 0.6601, 0.4977], ["P", "2i", 0.1912, 0.606, 0.2401], ["O", "2i", 0.2372, 0.6631, 0.0947], ["O", "2i", 0.3269, 0.6629, 0.3083], ["S", "2i", 0.0552, 0.9374, 0.1859], ["Cl", "2i", 0.3442, 0.3673, 0.2632]], "relaxed_in": "r²SCAN+rVV10", "starting_structure": "a measured one from the Crystallography Open Database"}, "ground_state": {"method": "r²SCAN+rVV10", "program": "dft", "energy_above_hull_meV_per_atom": 210, "magnetic_order": "none"}, "notes_on_the_results": {"notes": ["Every transition is moved up by 0.68 eV, which makes the least direct gap 3.46 eV, as in HSE06. That is also its band gap, to within 0.02 eV.", "The transition across r²SCAN+rVV10's least direct gap, at the zone-boundary point k = (0.5, 0, −0.5), is forbidden or nearly so: its Kane energy 2|p|²/m is under 0.01 eV. The first transition at that point whose mean Kane energy is 1 eV or more lies 1.20 eV higher.", "Some polarisation reaches 1 per μm at 3.47 eV, and at 3.74 eV all of them do, a spread of 0.27 eV. The first polarisation lies at 29° from a and the last at 28° from b, 71° apart.", "Up to 10 eV, the mean ε₂, smoothed by 0.1 eV, has peaks of 2.5 at 3.9 eV, 9.1 at 4.8 eV and 2.6 at 7.1 eV."]}, "run_times": {"this_property": ["HSE06 single point with band energies (74 atoms, 12 k-points, bands at 8 k-points): 58 s on 32 vCPUs (Intel Xeon).", "r²SCAN+rVV10 single point with independent-particle optics (74 atoms, 24 k-points, 12-point k-mesh for the optics, 309 bands, k·p interpolation between the k-points): 1.8 min on 16 vCPUs (Intel Xeon).", "r²SCAN+rVV10 single point with independent-particle optics (74 atoms, 24 k-points, 1 k-point for the optics, 106 empty bands): 43 s on 16 vCPUs (Intel Xeon).", "Together these used 72 vCPU-minutes."]}}